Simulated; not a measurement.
{"formula": "AlSeBr7", "space_group": "Pc", "property": "relaxed structure and formation energy", "method": {"name": "r²SCAN+rVV10", "program": "dft", "known_error": "On crystals of molecules or chains in our tests, it missed measured formation enthalpies by 0.07 eV per atom and volumes by 3% on average. Its competing phases and elements may have used any of our builds. Put on one zero, their energies agreed within 0.13 meV per atom in nine of ten, but about one magnetic run in fifty ended in another state."}, "notes": ["DFT took every step of the relaxation. No distortion of lower symmetry was looked for, except any that an order of spins or orbitals brings, so the crystal may be unstable against one.", "The hull is built from a list of measured and predicted phases of these elements, in the same method. Most of those were relaxed by a learned potential and then loosely by DFT, which in a few left the potential's cell as it was.", "The cohesive energy is relative to free atoms, and not to free molecules.", "A label such as Br1 counts that element's sites, in the structure's order.", "The formation energy is relative to fcc Al, trigonal Se and solid Br₂.", "In a crystal of molecules, the gap in r²SCAN+rVV10 was typically 35 to 45% narrower than by G₀W₀ in our tests."], "caution": "Some of these results are doubtful; see the notes after them.", "structure": {"cell": {"a": 6.518, "b": 6.451, "c": 14.577, "beta": 100.82}, "sites": [["Al", "2a", 0, 0.0077, 0], ["Se", "2a", 0.2798, 0.4243, 0.1636], ["Br", "2a", 0.1295, 0.3717, 0.7658], ["Br", "2a", 0.3354, 0.125, 1.0008], ["Br", "2a", 0.4755, 0.1948, 0.271], ["Br", "2a", 0.5508, 0.3637, 0.6339], ["Br", "2a", 0.7816, 0.15, 0.8721], ["Br", "2a", 0.904, 0.1239, 0.1368], ["Br", "2a", 0.9749, 0.348, 0.4909]], "relaxed_in": "r²SCAN+rVV10", "before_relaxation": {"source": "a measured one from the Crystallography Open Database", "space_group": "Pc", "cell": {"a": 6.707, "b": 6.639, "c": 14.28, "beta": 101.21}, "sites": [["Al", "2a", 0, 0.0064, 0], ["Se", "2a", 0.3003, 0.4227, 0.1653], ["Br", "2a", 0.1785, 0.3737, 0.7708], ["Br", "2a", 0.3295, 0.1038, 0.9972], ["Br", "2a", 0.4895, 0.1999, 0.271], ["Br", "2a", 0.5588, 0.3873, 0.6268], ["Br", "2a", 0.7875, 0.1509, 0.8739], ["Br", "2a", 0.9217, 0.1135, 0.1416], ["Br", "2a", 0.9722, 0.3399, 0.4912]]}}, "values": {"formation_energy_eV_per_atom": -0.656, "energy_above_hull_meV_per_atom": 0, "cohesive_energy_eV_per_atom": 2.52, "band_gap_eV": 2.42, "gap_is_direct": false, "least_direct_gap_eV": 2.46, "density_g_per_cm3": 3.67, "volume_Å3_per_atom": 33.45, "magnetic_order": "none", "dimensions_of_bonding": 0, "is_polar": true, "nearest_neighbours_Å": {"Al–Br": 2.3, "Se–Br": 2.34}, "neighbours": {"Al": "4 Br (1 at 2.30, 2 at 2.31 and 1 at 2.32 Å) [AlBr₄ tetrahedron]", "Se": "3 Br (2 at 2.34 and 1 at 2.35 Å) [SeBr₃ trigonal pyramid]", "Br1, Br3 and Br4": "1 Se at 2.34 to 2.35 Å", "Br2, Br5, Br6 and Br7": "1 Al at 2.30 to 2.32 Å"}, "lowest_mixture_of_other_formulas": [{"formula": "SeBr4", "space_group": "C2/c", "share_of_atoms": 0.556, "formation_energy_eV_per_atom": -0.154, "structure_is_by_analogy": true}, {"formula": "AlBr3", "space_group": "C2/m", "share_of_atoms": 0.444, "formation_energy_eV_per_atom": -1.246, "structure_is_by_analogy": true}], "energy_above_that_mixture_meV_per_atom": -17}, "measured": ["Measured at an unlisted temperature: a = 6.707 Å, b = 6.639 Å, c = 14.280 Å and β = 101.21° (Beck and Fischer, Zeitschrift für anorganische und allgemeine Chemie 621, 1042, 1995; COD 1534969). The relaxed volume is 3.5% smaller. In the measured cell, the relaxed fractional coordinates put every atom within 0.25 Å of its measured place.", "Measured: volume 34.65 Å³/atom (diffraction)."], "notes_on_the_results": {"notes": ["The strongest bonds, judged by their lengths, form separate AlBr₄ and SeBr₃ groups, and the shortest contact between those is Se–Br at 3.09 Å.", "Started from a learned potential's guess instead, DFT relaxes the crystal into another form, which isn't clearly lower.", "The AlBr₃ in the mixture lies 26 meV per atom below a measured form, which is in space group P2_1/c (COD 1557154).", "Another structure of this formula, one built by analogy with a form of AlSeCl₇, in space group P1, lies 5 meV per atom above the crystal, which counts as a tie, and its volume is about 6% smaller.", "No moments survive from a start with parallel spins.", "The band gap is indirect, from the zone-boundary point k = (0.5, 0.5, 0) to a point near k = (0.22, 0.3, 0.38). The least direct gap lies at a point near k = (0.21, 0.29, −0.54). Here k is in the reciprocal axes of the conventional cell."]}, "run_times": {"relaxation_and_ground_state": ["r²SCAN+rVV10 single point, 2 runs (18 atoms, 18 k-points, spin-polarised): 10 to 12 s each on 16 vCPUs (AMD EPYC).", "r²SCAN+rVV10 relaxation, 6 runs (18 atoms): from 11 s (12 k-points, 6 steps) to 19 s (18 k-points, 7 steps) on 16 vCPUs (AMD EPYC), summing to 92 s.", "r²SCAN+rVV10 single point with band energies, 3 runs (18 atoms, 18 k-points): from 17 s (bands at 50 k-points) to 19 s (bands at 56 k-points) on 16 vCPUs (AMD EPYC), summing to 53 s.", "Together these used 45 vCPU-minutes."]}}